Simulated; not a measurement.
{"film": "amorphous In–Ga–Zn oxide (In:Ga:Zn = 2:1:3)", "defect": "one added H", "method": "Plane-wave PAW DFT in VASP 6.6.1, with the potentials In_d, Ga_d_GW, Zn, O and H, at 450 eV, in a periodic amorphous cell of about 72 metal atoms, made self-consistent at the one k-point (¼, ¼, ¼). Each run begins with a rough one in PBEsol, which in a charged cell gives a BRMIX warning, as it starts from neutral atoms. Every run is a single point at a structure that r²SCAN relaxed in our DFT code, in a cell that a learned potential had quenched. A defect's structure is a minimum from a search about one site. It needn't be the lowest there, nor its charge the stable one. The cell has one defect for about 100 O, and a uniform background cancels any charge. Its O are matched to the perfect film's by the least movement, which also names any vacant site, and a distance from the defect is from the nearest of that site and its H. r²SCAN and LAK are meta-GGAs, and HSE06 is a screened hybrid. A shift is a core electron's binding energy, as XPS sees it, less its element's mean in the perfect cell. An initial-state shift has no hole, and is that of the depth of r²SCAN's 1s level, for the metals too. A shift with the hole comes from the cost in total energy of taking an electron from one atom's O 1s, In 3d, Ga 2p or Zn 2p shell and out of the cell, while the valence electrons relax, without spin, and the atoms and the other core electrons are held. That cost less the 1s level's depth is set against its mean over eight O, or two atoms of that metal, drawn at random from the perfect cell, and the difference is added to the initial-state shift. A defect's cell is aligned with the perfect one on the levels of the half of the atoms that lie furthest from the defect. The atoms described are any hydroxyl's O, the nearest metal to any H on metal and, where electrons are trapped, the nearby metal or pair of metals whose spheres gain most s electrons in r²SCAN. Beside an H, those must also match the metals that hold the electrons in our DFT code. If that leaves no O or no metal, the most changed one is added, which is that within 4 Å whose 1s level the defect moves most, up or down. In, Ga and Zn count as bonded to O within 2.65, 2.35 and 2.5 Å, and to H within 2.45, 2.2 and 2.25, and H to O within 1.3.", "film's_making": "The film is modelled by 7 cubic, periodic and stoichiometric cells of 162 atoms, with no surface and no hydrogen of their own. A learned potential cooled each from a melt, at 10 K/ps from 1,900 to 700 K, at no pressure. 3 more of this film's cells were dropped for beginning to crystallise. r²SCAN relaxed the cells to zero pressure, though a cube keeps a shear stress of about 1 GPa, and aged them: it put a vacancy (neutral, and +2) or a proton at each O, or a hydride beside each metal atom, relaxed, undid that and relaxed again, and kept any form that was over 0.04 eV lower with no O–O or metal–metal bond. A wider search can still find lower ones. A sputtered or ALD film isn't made so, and its structure may differ.", "known_errors": "An initial-state shift can have the wrong sign beside a defect: in our first 450 or so defects, r²SCAN's hole added 0.4 to 1.0 eV at a hydroxyl, and took 0.3 to 1.0 eV from a metal with trapped electrons, 0.2 ± 0.1 from a hydride's metal and 0.1 ± 0.2 from an O beside a vacancy. Beside a charged defect that was alone, with no free carriers, the shifts would be roughly 0.2 eV higher for each positive charge and lower for each negative one, which can be 100% of them, and that isn't added. The few drawn atoms leave the zero of the shifts with a hole unsure by about 0.04 eV, or 8% of a shift of 0.5 eV. In five defects' cells, a cutoff of 600 eV or four k-points moved r²SCAN's shifts by at most 0.01 eV, or 2% of their mean size. Between gases, such shifts were within about 5% of those of PySCF with all electrons, though each metal had only two or three gases. No larger cell was tried, and no second code has repeated a film.", "lab_check": "Against hydroxyls' measured O 1s shifts in eight crystalline hydroxides and oxyhydroxides, r²SCAN's were 14% (0.16 eV) off on average, mostly too small, which passes our bar of 25%. LAK's and HSE06's were 12% off. In amorphous InGaZnO₄, ZnGa₂O₄ and ZnAl₂O₄, seven separations of O 1s from a metal's line, less the same in that metal's own oxide, were 92% (0.23 eV) off in r²SCAN, which misses that bar, though the sources themselves scatter by 0.1 to 0.3 eV. The shifts of metal–metal bonds in GaSe and InSe had the right sign and were 33% too small, but are too few for a test. No shift at a vacancy or a hydride was checked.", "series": "XPS shifts: added H atoms in amorphous In–Ga–Zn oxide (In:Ga:Zn = 2:1:3)", "cell": {"name": "cell 6, site 121", "atoms_with_no_defect": "In24 Ga12 Zn36 O90", "side_Å": 12.56, "film's_density_g/cm³": 6.06}, "charge": "−1", "hydrogen_is": "a hydroxyl", "atoms_within_4_Å_of_the_defect_or_described_below,_by_their_numbers_in_this_cell,_xyz_in_Å": "H 162: 0.00 0.00 0.00; O 77: 0.00 0.99 0.00; O 157: -0.11 -1.60 -0.25; Zn 41: 1.75 -1.31 -1.00; Ga 24: -0.52 1.66 1.77; Ga 30: -0.26 1.83 -1.66; O 101: 2.57 0.20 -0.16; Ga 27: -1.72 -1.56 -1.20; O 134: 0.99 0.63 2.49; O 95: -2.11 0.66 1.75; O 96: 0.18 0.76 -3.13; O 86: -3.08 -0.39 -0.91; Zn 36: 1.24 -1.38 2.72; Ga 25: 2.76 0.94 1.76; In 8: -2.24 -1.21 2.41; O 124: -0.15 3.38 1.14; Zn 69: -0.01 -3.56 -0.39; O 144: 1.20 3.06 -1.62; O 105: -0.48 -2.14 3.03; In 9: -2.77 2.22 -1.22; O 104: 1.50 -2.16 -2.72; In 15: 3.01 2.13 -0.90; O 121: -1.49 -1.75 -3.02", "about_this_form": ["Its H is bonded as at charge +1, and metals nearby trap the two further electrons. Except in Ga-rich films with no In, such forms nearly always lie over their site's form at +1 in HSE06, even with the Fermi level at the conduction edge.", "The film doesn't go back once this defect is undone, so its changes include a lasting rearrangement."], "atoms": [{"line": "O 1s of atom 77", "is": "a hydroxyl's O", "neighbours_(and_how_many_O_each_metal_has)": "Ga at 1.88 Å (3 O), Ga at 1.96 Å (5 O); H at 0.987 Å", "from_the_defect_Å": 0.99, "in_the_perfect_film": "Ga at 1.80 Å (4 O), Ga at 2.06 Å (5 O), In at 2.09 Å (6 O)", "moved_from_there_Å": 1.48, "initial-state_shift_in_r²SCAN_eV": -0.05, "of_which_the_change_from_the_perfect_film_eV": -0.11, "shift_with_the_hole_eV": {"r²SCAN": 0.71, "LAK": 0.81, "HSE06": 0.7}}, {"line": "In 3d of atom 9", "is": "a metal with a share of the trapped electrons", "neighbours": "O at 2.08, 2.19, 2.25 and 2.64 Å; nearest metal Ga at 2.58 Å", "from_the_defect_Å": 3.75, "in_the_perfect_film": "O at 2.07, 2.09, 2.15, 2.19, 2.40 and 2.49 Å; nearest metal Zn at 2.97 Å", "moved_from_there_Å": 0.35, "s_electrons_gained_in_r²SCAN": 0.15, "initial-state_shift_in_r²SCAN_eV": 0.11, "of_which_the_change_from_the_perfect_film_eV": 0.34, "shift_with_the_hole_eV": {"r²SCAN": -0.28, "LAK": -0.3, "HSE06": -0.36}}, {"line": "Ga 2p of atom 30", "is": "a metal with a share of the trapped electrons", "neighbours": "O at 1.87, 1.88 and 1.91 Å; nearest metal In at 2.58 Å", "from_the_defect_Å": 2.49, "in_the_perfect_film": "O at 1.80, 1.84, 1.84 and 1.89 Å; nearest metal In at 2.91 Å", "moved_from_there_Å": 0.89, "s_electrons_gained_in_r²SCAN": 0.08, "initial-state_shift_in_r²SCAN_eV": 0.11, "of_which_the_change_from_the_perfect_film_eV": 0.26, "shift_with_the_hole_eV": {"r²SCAN": -0.33, "LAK": -0.39, "HSE06": -0.35}}], "other_atoms_within_4_Å": {"columns": "the atom (and its neighbours), its distance from the defect in Å, its initial-state shift in r²SCAN, and the change in that from the perfect film, in eV", "rows": ["O 157 (GaZn2, was GaZn3) 1.62 0.03 -0.26", "Zn 41 (4 O) 2.40 0.18 0.24", "Ga 24 (5 O, was 4 O) 2.48 -0.10 -0.30", "O 101 (InGaZn2, was InGaZn) 2.58 -0.41 -0.33", "Ga 27 (4 O, was 5 O) 2.61 -0.27 -0.15", "O 134 (InGa2Zn) 2.76 0.58 -0.37", "O 95 (In2Ga) 2.83 -0.06 -0.13", "O 96 (InGaZn2) 3.23 0.07 -0.04", "O 86 (In2GaZn) 3.24 -0.11 0.39", "Zn 36 (4 O) 3.29 0.51 0.32", "Ga 25 (5 O, was 4 O) 3.41 0.08 -0.25", "In 8 (4 O) 3.51 0.65 0.11", "O 124 (Ga2Zn) 3.57 -0.45 -0.37", "Zn 69 (5 O) 3.58 -0.39 0.19", "O 144 (In2Ga2) 3.66 0.71 0.05", "O 105 (In2Zn2) 3.74 0.07 0.09", "O 104 (InGaZn2) 3.78 -0.59 0.02", "In 15 (6 O, was 5 O) 3.79 -0.14 0.10", "O 121 (In2Ga) 3.80 -0.15 0.13"]}, "initial-state_shifts_in_r²SCAN_of_the_cell's_89_O_other_than_a_hydroxyl's": {"mean_change_from_the_perfect_film_of_the_11_within_4_Å_eV": -0.07, "greatest_eV": {"here": 0.77, "at_the_same_sites_in_the_perfect_film": 0.96}, "number_over_+0.8_eV": {"here": 0, "at_the_same_sites_in_the_perfect_film": 1}}, "rough_addition_to_the_shifts_beside_the_defect_if_it_were_alone,_with_no_background_or_free_carriers,_as_a_point_charge_in_the_film's_calculated_static_permittivity_eV": -0.19, "mean_seconds_for_one_hole_on_16_vCPUs,_with_the_last_two_starting_from_r²SCAN's_orbitals": {"the start in PBEsol": 216, "r²SCAN": 357, "LAK": 410, "HSE06": 2369}, "run_times": ["r²SCAN ground state, with core levels and field gradients, in VASP, 2 runs (162 to 163 atoms): 597 to 612 s each on 16 vCPUs (Intel Xeon).", "single points with a core hole in r²SCAN, then LAK, then HSE06, in VASP, 3 runs (163 atoms): 2,898 to 3,682 s each on 16 vCPUs (AMD EPYC, Intel Xeon).", "LAK ground state, with core levels and field gradients, in VASP (163 atoms): 684 s on 16 vCPUs (AMD EPYC).", "HSE06 ground state, with core levels and field gradients, in VASP (163 atoms): 2,547 s on 16 vCPUs (Intel Xeon)."]}